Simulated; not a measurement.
{"formula": "La2Al3Si2", "space_group": "C2/m", "property": "relaxed structure and formation energy", "method": {"name": "r²SCAN", "program": "dft", "known_error": "On alloys and other crystals with few anions or none in our tests, it missed measured formation enthalpies by 0.05 eV per atom and volumes by 1.5% on average. Its competing phases and elements may have used any of our builds. Put on one zero, their energies agreed within 0.13 meV per atom in nine of ten, but about one magnetic run in fifty ended in another state."}, "notes": ["A learned potential took the relaxation's first steps, and DFT finished it. No distortion of lower symmetry was looked for, except any that an order of spins or orbitals brings, so the crystal may be unstable against one.", "The hull is built from a list of measured and predicted phases of these elements, in the same method. Most of those were relaxed by a learned potential and then loosely by DFT, which in a few left the potential's cell as it was.", "The states at the Fermi level are averaged over about 0.1 eV.", "A label such as Al1 counts that element's sites, in the structure's order.", "The formation energy is relative to double hcp La, fcc Al and diamond Si.", "Our list of phases has no other structure of this formula, so none was compared."], "values": {"formation_energy_eV_per_atom": -0.496, "energy_above_hull_meV_per_atom": 143, "cohesive_energy_eV_per_atom": 4.49, "band_gap_eV": 0.0, "states_at_fermi_level_per_eV_per_atom": 0.41, "unenhanced_sommerfeld_coefficient_mJ_per_K2_per_mol_of_atoms": 0.96, "density_g_per_cm3": 4.55, "volume_Å3_per_atom": 21.65, "magnetic_order": "none", "dimensions_of_bonding": 3, "is_polar": false, "nearest_neighbours_Å": {"Si–Si": 2.42, "Al–Si": 2.7, "La–Si": 3.08}, "neighbours": {"La": "5 Si (1 at 3.08, 2 at 3.12 and 2 at 3.14 Å), 7 Al at 3.14 to 3.65 Å and 3 La (2 at 3.85 and 1 at 3.94 Å)", "Al1": "2 Si at 2.78 Å (180° apart), 4 La at 3.14 Å and 6 Al (4 at 3.21 and 2 at 3.23 Å)", "Al2": "2 Si at 2.70 Å, 5 Al (2 at 2.86, 2 at 3.21 and 1 at 3.23 Å) and 5 La at 3.34 to 3.65 Å [1 more Si at 3.62 Å]", "Si": "1 Si at 2.42 Å, 3 Al (2 at 2.70 and 1 at 2.78 Å) and 5 La (1 at 3.08, 2 at 3.12 and 2 at 3.14 Å)"}, "lowest_mixture_of_other_formulas": [{"formula": "LaAlSi", "space_group": "I4_1md", "share_of_atoms": 0.857, "formation_energy_eV_per_atom": -0.745, "structure_is_from": "the Materials Project"}, {"formula": "Al", "share_of_atoms": 0.143}], "energy_above_that_mixture_meV_per_atom": 143}, "structure": {"cell": {"a": 10.736, "b": 4.226, "c": 6.853, "beta": 102.83}, "sites": [["La", "4i", 0.3774, 0, 0.6751], ["Al", "2a", 0, 0, 0], ["Al", "4i", 0.3084, 0, 0.1296], ["Si", "4i", 0.0868, 0, 0.6471]], "relaxed_in": "r²SCAN", "before_relaxation": {"source": "a calculated one from the Alexandria database", "space_group": "C2/m", "cell": {"a": 10.746, "b": 4.225, "c": 6.854, "beta": 102.91}, "sites": [["La", "4i", 0.3776, 0, 0.6752], ["Al", "2a", 0, 0, 0], ["Al", "4i", 0.3077, 0, 0.1328], ["Si", "4i", 0.0875, 0, 0.6462]]}}, "notes_on_the_results": {"notes": ["The relaxed crystal is itself among the listed phases, one built by analogy with a form of Tb₂Al₃Si₂.", "No lower state came from starting with parallel or opposed spins."]}, "run_times": {"relaxation_and_ground_state": ["The learned potential PET-MAD, first guess at the structure, which DFT may not use (7 atoms): 10 s on 4 vCPUs (AMD EPYC).", "r²SCAN single point, 9 runs (7 atoms): from 6 s (225 k-points, light settings) to 28 s (225 k-points, spin-polarised, light settings) on 4 vCPUs, summing to 2.0 min.", "r²SCAN single point, 4 runs (14 atoms, 120 k-points, spin-polarised, light settings): 8 to 14 s each on 16 vCPUs (Intel Xeon), summing to 47 s.", "r²SCAN relaxation (7 atoms, 288 k-points, 7 steps): 16 s on 16 vCPUs (Intel Xeon).", "r²SCAN single point with band energies (7 atoms, 300 k-points, bands at 429 k-points): 14 s on 16 vCPUs (Intel Xeon).", "Together these used 29 vCPU-minutes."]}}